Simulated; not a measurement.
{"formula": "SrPdF4", "space_group": "I4/mcm", "property": "vacancy", "of": {"defect": "F vacancy", "charge": 0}, "method": {"name": "r²SCAN supercell, relaxed in a fixed cell", "program": "dft", "known_error": "In 25 pure metals the vacancy's energy was 0.3 eV from the measured one on average and up to 1.1 eV off, and five vacancies other than O's in compounds with a gap were 0.2 to 1.1 eV too low; no alloy or metallic compound was checked, and of magnetic compounds only two oxides, whose O vacancies were 0.3 and 0.9 eV too high."}, "notes": ["It is in a supercell of 60 atoms that repeats every 10.6 Å.", "In the compound the chemical potential of F is at most its element's, and wherever it is lower, the vacancy costs less by as much.", "Only the neutral defect was calculated, though in a crystal with a gap a charged one may cost less.", "The remaining notes are on the crystal's structure and ground state.", "In our tests on compounds of Rh, Ir, Pd, Pt or Au with oxygen or a halogen, the gap in r²SCAN was typically 30 to 50% narrower than HSE06's, which may itself be too wide."], "values": {"formation_energy_with_its_atom_put_in_its_element_eV": 4.22, "the_same_with_no_atom_moved_eV": 4.73, "element_as": "F₂ molecules", "change_of_net_moment_muB": 1.0}, "structure": {"cell": {"a": 5.826, "c": 10.68}, "sites": [["Sr", "4a", 0, 0, 0.25], ["Pd", "4d", 0, 0.5, 0], ["F", "16l", 0.1699, 0.6699, 0.1318]], "relaxed_in": "r²SCAN", "starting_structure": "a calculated one from the Materials Project"}, "ground_state": {"method": "r²SCAN", "program": "dft", "energy_above_hull_meV_per_atom": 0, "magnetic_order": "none"}, "notes_on_the_results": {"notes": ["Relaxing moves the nearest atom, Pd, by 0.14 Å inwards.", "The crystal's gap in r²SCAN is 1.68 eV, and the vacancy leaves 7.0 electrons in it, about 0.6 eV above the valence band (from 0.4 to 1.0 eV in this cell). Further filled levels lie up to about 0.3 eV above the valence band.", "A learned potential (PET-OMat) gave DFT its first guess, and found no other low minimum by pushing the atoms around this vacancy."]}, "run_times": {"this_property": ["The learned potential PET-OMat, relaxations of a supercell with a vacancy (59 atoms, 1 defect position): 47 s on 16 vCPUs (AMD EPYC).", "r²SCAN relaxation in a fixed cell, 3 runs (2×2×2 k-mesh): from 23 s (60 atoms, 5 steps) to 62 s (59 atoms, spin-polarised, 7 steps) on 16 vCPUs (AMD EPYC), summing to 1.9 min.", "r²SCAN single point, 5 runs (59 atoms, spin-polarised): from 31 s (2×2×2 k-mesh) to 98 s (3×3×3 k-mesh) on 16 vCPUs (AMD EPYC), summing to 3.9 min.", "r²SCAN single point, 2 runs (12 atoms): 6 s (40 k-points) and 10 s (135 k-points) on 4 vCPUs (AMD EPYC).", "Together these used 1.8 vCPU-hours.", "Its runs, timed or not, include those on the perfect crystal, but not any shared ones behind its element's energy."]}}